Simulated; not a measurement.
{"formula": "MgHg3S4", "space_group": "P-43m", "property": "point defect", "of": {"defect": "Mn on Mg's site"}, "method": {"name": "r²SCAN+rVV10 supercell at one k-point, searched from several starting structures in PBEsol, corrected for its size, and set against HSE06's band edges", "program": "VASP 6.6.1, with our DFT code for the band edges and the permittivity, and pydefect 0.10.1 for the correction", "known_error": "Twenty-nine levels of Ti to Cu, nearly all in tetrahedral semiconductors, were 0.2 eV from measured ones on average, but both in gaps of over 3.5 eV were 0.8 too high; formation energies were 0.5 eV off for Schottky and Frenkel pairs, nearly all in halides, and a like calculation of neutral oxygen vacancies was 0.8 eV off."}, "notes": ["Charges from +3 to −3 were calculated, in a supercell of 48 atoms whose images lie 10.1 Å apart. There, at one mean-value k-point, away from Γ, VASP relaxed 37 defect structures with PBEsol, and then, with r²SCAN+rVV10, the best at each charge that the defect held. A relaxation stops, often at its first step in the second functional, once it is predicted to gain under 4 meV more in the first or 8 meV in the second, and that gain is counted. One that runs out of steps may have up to 50 meV left. The size correction (after Kumagai and Oba) uses a static permittivity of 16.6.", "The remaining notes are on the crystal's structure and ground state.", "Without spin–orbit coupling, a narrow gap in r²SCAN+rVV10 of a compound of Sb, Te, Hg or Tl can be too wide as well as too narrow."], "caution": "Some of these results are doubtful; see the notes after them.", "values": {"host_band_gap_eV": 1.37, "stable_charges": [2, 1, 0], "transition_levels": [{"charges": "+2/+1", "above_valence_band_eV": 0.09, "below_conduction_band_eV": 1.28}, {"charges": "+1/0", "above_valence_band_eV": 0.28, "below_conduction_band_eV": 1.08}], "formation_energy_with_fermi_level_at_valence_band_top_eV": {"+3": -0.37, "+2": -0.45, "+1": -0.36, "0": -0.07}, "formation_energy_with_fermi_level_in_mid_gap_eV": -0.07, "growth_for_these_energies": {"favours_the_defect": "most", "chemical_potentials_from_elements_at_0_K_eV": {"Mn": -1.72, "Mg": -2.92}, "in_equilibrium_with": ["the phases into which the crystal would decompose, in its place", "solid MgS from the Materials Project", "solid MnS from the Materials Project"]}, "unpaired_electrons": {"+2": 3, "+1": 4, "0": 5}, "capture_of_a_carrier": {"charge_before": 1, "captures": "electron", "zero_phonon_line_eV": 1.08, "relaxation_energy_eV": 0.34, "mean_phonon_energy_meV": 30, "huang_rhys_factor": null, "classical_barrier_to_nonradiative_capture_eV": null, "emission_peak_if_radiative_eV": 0.74, "emission_width_at_300_K_eV": 0.33}}, "structure": {"cell": {"a": 5.83}, "sites": [["Mg", "1a", 0, 0, 0], ["Hg", "3c", 0, 0.5, 0.5], ["S", "4e", 0.2422, 0.2422, 0.2422]], "relaxed_in": "r²SCAN+rVV10", "starting_structure": "a calculated one from the Alexandria database"}, "ground_state": {"method": "r²SCAN+rVV10", "program": "our DFT code", "energy_above_hull_meV_per_atom": 54, "magnetic_order": "none"}, "notes_on_the_results": {"notes": ["Aligned by the mean electrostatic potential, HSE06's valence-band top lies 0.35 eV below r²SCAN+rVV10's, and its conduction-band bottom 0.26 eV above r²SCAN+rVV10's, whose gap is 0.76 eV with the supercell's settings. These values leave out spin–orbit coupling, which narrows the ground state's gap by 0.03 eV. Unless it is said below, a deep level stays put while those edges move, so its depth changes by that edge's shift.", "At a charge of +2, with three unpaired electrons and 86% of the atoms' spin on one Mn, it has 4 S at 2.22 to 2.26 Å, where Mg had 4 S at 2.45 Å. At a charge of +1, with four unpaired electrons and 93% of the atoms' spin on one Mn, it has 4 S at 2.33 Å, where Mg had 4 S at 2.45 Å. At a charge of 0, with five unpaired electrons and 96% of the atoms' spin on one Mn, it has 4 S at 2.41 Å, where Mg had 4 S at 2.45 Å.", "These energies put the crystal 54 meV per atom above its competing phases of other formulas, so it is taken as level with them, which narrows the chemical potentials' range or fixes them.", "At a charge of +1 the defect can capture an electron from the conduction-band bottom, which frees 1.08 eV. The atoms then move, by 4.7 amu^½ Å in mass-weighted distance, and give 0.34 eV to phonons, so the emission peaks at 0.74 eV. Of that relaxation, 0.13 eV is the correction for the cell's size, mostly for the ions' polarisation beyond it. The motion and its forces are only those within the cell. By the forces that set off that motion, the phonons' mean energy is 30 meV. That makes the band 0.24 eV wide at half its height in the cold, and 0.33 eV at 300 K. The classical barrier to capture and the Huang–Rhys factor are too sensitive to the small forces that were left on the initial structure to be given. Any error in HSE06's gap passes into these energies. Stiff modes rule the phonons' mean energy, so a Huang–Rhys factor made from it would be a lower bound. This isn't the light of a transition within Mn's own d or f shells, which wasn't calculated. In our tests in GaN, this method's emission peaks were 0.15 to 0.9 eV too low.", "Where Mn has a partly filled d or f shell, its levels are less sure, since r²SCAN misplaces such a shell. That near the valence-band top, and at so high a charge, (+2/+1) may not lie in the gap at all, given the error of the correction for the cell's size.", "These numbers aren't settled, and are only for information. With the Fermi level at the valence-band top, the formation energy came out at 9.54 eV at a charge of −3.", "With the Fermi level at the valence-band top, the formation energy is 4.37 eV at a charge of −1 and 7.09 eV at −2. By these runs those charges are never stable, and in a larger cell the defect may not keep them.", "Elemental Mn is taken as antiferromagnetic, body-centred cubic δ-Mn. That came out below α-Mn, the real form at room temperature, in the collinear magnetic orders that we calculated. With the Fermi level less than 0.36 eV above the valence-band top its energy is below zero, so it would form until it had pushed the Fermi level back. No growth is in equilibrium with so unstable a crystal. Its own atoms' chemical potentials are on average 0.05 eV higher than those that are used, and one element's may be many times that, which would shift the formation energies, but not the levels. When neutral it costs about nothing, so it mixes freely with the host.", "At a charge of +3, where it isn't stable, the last carriers may be the band's own, which only so small a cell holds near the defect. The level (+2/+1) lies inside r²SCAN's own valence band, and would leave the gap if it moved with that edge to HSE06's. The level (+1/0) lies inside r²SCAN's own valence band, and would leave the gap if it moved with that edge to HSE06's. The charge +1 is stable by only 0.10 eV, which is within this method's error, so it may not be stable at all. Only the nearest neighbours are listed, so longer bonds may be left out."]}, "run_times": {"this_property": ["Our DFT code, r²SCAN single point, 2 runs (8 atoms): 7 s (54 k-points) and 13 s (256 k-points) on 4 vCPUs (Intel Xeon).", "Our DFT code, r²SCAN single point with band energies, 2 runs (8 atoms, 108 k-points): 5 s (bands at 3 k-points) and 9 s (bands at 51 k-points) on 4 vCPUs.", "Our DFT code, HSE06 single point (8 atoms, 5×5×5 k-mesh): 22 s on 16 vCPUs (AMD EPYC).", "Our DFT code, r²SCAN single point with band energies (8 atoms, 5×5×5 k-mesh, bands at 4 k-points): 6 s on 4 vCPUs (AMD EPYC).", "Our DFT code, r²SCAN DFPT Γ-point phonons, permittivity and Born charges with their ground state (8 atoms, 108 k-points, 9×9×9 k-mesh for the density and further k-points of its own for the field's response): 50 s on 16 vCPUs (AMD EPYC).", "pydefect, finite-size charge corrections, 44 runs: 2 to 3 s each on 4 vCPUs, summing to 1.9 min.", "Its runs, timed or not, include those on the perfect crystal, and any on an element, but not those behind its hull of competing phases."]}}